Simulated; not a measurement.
{"formula": "ZnIn2TeS3", "space_group": "P2/m", "property": "Bader charges", "method": {"name": "r²SCAN+rVV10, with Bader's analysis of the density", "program": "our DFT code", "known_error": "In our tests on over 100 crystals, our DFT code's and VASP's mean charges of an element differed by 0.01 e in the median, and by about 0.3 e at most, in perchlorates, where our DFT code's match a calculation with all the electrons."}, "notes": ["Sites are numbered by element in the order of the structure's list, and are given only where an element's atoms differ by 0.05 e or more.", "A Bader charge is not an oxidation state: in a salt it's usually smaller, and in an alloy it also counts how the atoms share the space.", "Our own script averages the atoms' charges, and gives any maximum of the density on a bond between two like atoms of a non-metal or metalloid to those atoms.", "The values leave out spin–orbit coupling.", "The remaining notes are on the crystal's structure and ground state.", "The gap in r²SCAN+rVV10 is typically 20 to 30% too narrow, by our tests.", "With spin–orbit coupling a gap in r²SCAN+rVV10 is usually too narrow, so it needn't be nearer the real one than the gap without."], "caution": "The crystal's structure or ground state is in some doubt; see the notes after the results.", "values": {"mean_charges_e": {"Zn": 0.87, "In": 1.25, "Te": -0.49, "S": -0.96}, "charges_of_unlike_sites_e": {"In1": 1.46, "In2": 1.45, "In3": 1.05}, "mean_basin_volumes_Å3": {"Zn": 14.4, "In": 18.4, "Te": 40.5, "S": 28.7}}, "structure": {"cell": {"a": 6.845, "b": 4.012, "c": 13.492, "beta": 106.49}, "sites": [["Zn", "2m", 0.1824, 0, 0.7156], ["In", "1a", 0, 0, 0], ["In", "1e", 0.5, 0.5, 0], ["In", "2n", 0.3492, 0.5, 0.3003], ["Te", "2m", 0.2031, 0, 0.3965], ["S", "2m", 0.2736, 0, 0.898], ["S", "2n", 0.2227, 0.5, 0.1046], ["S", "2n", 0.2825, 0.5, 0.6571]], "relaxed_in": "r²SCAN+rVV10", "starting_structure": "a calculated one, made by putting other elements into a structure from the Materials Project or the Crystallography Open Database and relaxing it with the learned potential PET-OMat"}, "ground_state": {"method": "r²SCAN+rVV10", "program": "our DFT code", "energy_above_hull_meV_per_atom": 44, "magnetic_order": "none"}, "notes_on_the_results": {"notes": ["The remaining notes are on the crystal's structure and ground state.", "The crystal's relaxation moved far from the starting structure."]}, "run_times": {"this_property": ["Our DFT code, r²SCAN+rVV10 single point with Bader charges (14 atoms, 120 k-points): 14 s on 16 vCPUs (AMD EPYC)."]}}